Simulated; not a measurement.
{"formula": "LaIrGe", "space_group": "I4_1md", "property": "optical response and colour of a metal", "method": {"name": "r²SCAN", "program": "dft", "known_error": "In our tests on 21 metals, its reflectance near 633 nm missed the measured one by 4 percentage points in the median, but by 19 to 28 in copper, TiN and AuAl₂, and in an earlier test by 38 in VN."}, "notes": ["The spectrum is that of independent particles, without local fields or spin–orbit coupling. The free electrons' damping isn't calculated, but taken as 0.1 eV. The transitions between bands are smeared by 0.1 eV, and their lifetimes, which would smooth peaks and dips, are left out.", "A reflectance is a flat surface's at normal incidence, and the colour is that of its mirror reflection in daylight. They and ε are means over polarisations. The film is free-standing and has that mean ε, and the sunlight is AM1.5G. The sphere is far smaller than the wavelength, and a value for a range is a mean over photon energy. The dip is the lowest clear local minimum from 390 to 750 nm, and its place is only rough.", "r²SCAN misplaces the f levels of La, so the transitions from or to them are unreliable.", "The lowest plasmon is taken as the first energy at which ε₁ rises through zero with an ε₂ under 2, or under 5 if that zero is sharp. The strongest peak of energy loss can lie far higher. Over 8 eV ε₁ often grazes zero, so the plasmon can be many eV wide, and another zero could have counted. Its energy hasn't been tested against measurement.", "The remaining notes are on the crystal's structure and ground state.", "A real form can lie above another if it is made at high pressure or temperature. DFT can also misrank two forms, as r²SCAN puts rutile above anatase, and hcp Co above bcc."], "values": {"unscreened_plasma_energy_of_free_electrons_eV": 2.36, "polarisation_of_plasmon_and_onset": "none, as they are those of the mean ε", "lowest_plasmon_eV": 14.04, "interband_onset_eV": null, "reflectance_percent": {"450 nm": 48, "550 nm": 52, "633 nm": 53, "650 nm": 51}, "permittivity_at_633_nm": {"ε1": 4.7, "ε2": 23}, "dip_in_reflectance": {"wavelength_nm": 740, "reflectance_percent": 47}, "interband_ε2": {"0.5 eV": 40, "0.75 eV": 65, "1 eV": 43, "1.25 eV": 23, "1.5 eV": 16, "2 eV": 23, "3 eV": 13, "5 eV": 8.8}, "colour_CIELAB": {"L*": 77, "a*": 0, "b*": 4, "C*": 4}, "sunlight_absorbed_by_an_opaque_piece_percent": 46, "daylight_through_a_10_nm_film_percent": 25, "width_of_hyperbolic_range_eV": 0.0, "absorption_of_a_small_sphere_in_water_um2_per_um3": {"400 to 700 nm": 15, "700 to 1350 nm": 5.7}, "mean_interband_ε2_from_800_to_2500_nm": 40}, "structure": {"cell": {"a": 4.372, "c": 14.246}, "sites": [["La", "4a", 0, 0, 0], ["Ir", "4a", 0, 0, 0.4061], ["Ge", "4a", 0, 0, 0.5785]], "relaxed_in": "r²SCAN", "starting_structure": "a calculated one from the Materials Project"}, "ground_state": {"method": "r²SCAN", "program": "dft", "energy_above_hull_meV_per_atom": 6, "magnetic_order": "none"}, "notes_on_the_results": {"notes": ["The free electrons' plasma energy is 2.36 eV (2.3 across c and 2.4 along c). The mean ε₁ first rises through zero at 0.30 eV, but with an ε₂ of 40 that is too damped to count as a plasmon. The lowest zero that is sharp, or has little loss, is the plasmon at 14.04 eV.", "Up to 8 eV, the mean ε₂ of the transitions between bands has local peaks of 65 at 0.7 eV, 23 at 2.0 eV and 9.4 at 5.3 eV. It is already over 1 at 0.3 eV, the lowest energy that is looked at, so no onset is given. A clear window, in which it stays under 1 just above the plasmon, is looked for only where the plasmon lies under 5 eV.", "At 633 nm, depending on the polarisation, it reflects 50% across c and 58% along c, a contrast of 8 points.", "Between 0.5 and 5 eV, a small sphere of it in water absorbs with its most prominent peak at 3.82 eV, where its cross-section for each volume is 55 μm² per μm³ and ε is −2.8 + 5.7i for the polarisation that absorbs most. The sphere's plasmon needs ε₁ near −3.5 and a small ε₂.", "From 1.99 eV to 2.91 eV, ε₁ is negative for one polarisation and positive for another, and that is the widest of several such stretches. But to count as hyperbolic it has to be larger in size than ε₂ in both, and no such range is 0.05 eV wide. Within that stretch it comes nearest at 2.24 eV, where ε is 3.7 + 16i across c and −8.5 + 20i along c.", "The remaining notes are on the crystal's structure and ground state.", "The crystal lies 6 meV per atom above another structure of this formula, one built by analogy with a form of LaIrSi, in space group P2_13."]}, "run_times": {"this_property": ["r²SCAN single point with independent-particle optics (6 atoms, 400 k-points, 73 empty bands): 20 min on 4 vCPUs (AMD EPYC)."]}}